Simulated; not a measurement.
{"formula": "Hf3Ni4As4", "space_group": "Pm", "property": "plasma frequency and Fermi velocity", "method": {"name": "r²SCAN", "program": "The DFT code and BoltzTraP2 26.3.1", "known_error": "In our tests on 28 metals, its plasma frequencies missed the measured ones by 13% in the median and were mostly too high, most of all in the magnets Fe and FeSn, at 1.7 and 2.6 times the measured."}, "notes": ["BoltzTraP2 interpolated the bands from 819 irreducible k-points. The sums over the Fermi surface are at 300 K, without spin–orbit coupling. The plasma frequency is Drude's, unscreened. All electrons are taken to have one mean free path λ, which isn't calculated. Correlations that make electrons heavier are left out."], "caution": "Some of these results are doubtful; see the notes after them.", "structure": {"cell": {"a": 6.382, "b": 3.789, "c": 7.182, "beta": 90.08}, "sites": [["Hf", "1a", 0, 0, 0], ["Hf", "1a", 0.491, 0, 0.1343], ["Hf", "1b", 0.5443, 0.5, 0.5119], ["Ni", "1a", 0.4032, 0, 0.7605], ["Ni", "1a", 0.877, 0, 0.378], ["Ni", "1b", 0.1729, 0.5, 0.2605], ["Ni", "1b", 0.6562, 0.5, 0.8818], ["As", "1a", 0.2467, 0, 0.4523], ["As", "1a", 0.7853, 0, 0.6952], ["As", "1b", 0.2774, 0.5, 0.9221], ["As", "1b", 0.7887, 0.5, 0.1989]], "relaxed_in": "r²SCAN", "starting_structure": "a calculated one from the Open Quantum Materials Database"}, "values": {"plasma_frequency_eV": 1.02, "rms_fermi_velocity_1e5_m_per_s": 2.24, "resistivity_times_mean_free_path_1e-16_ohm_m2": 114, "lowest_plasma_frequency_eV": 0.74, "highest_plasma_frequency_eV": 1.23, "resistivity_times_mean_free_path_along_best_axis_1e-16_ohm_m2": 76.4, "resistivity_times_mean_free_path_along_worst_axis_1e-16_ohm_m2": 199}, "ground_state": {"method": "r²SCAN", "program": "dft", "energy_above_hull_meV_per_atom": 6, "magnetic_order": "none"}, "notes_on_the_results": {"notes": ["The plasma frequency is 1.23 eV along b, 1.02 at 17° from [101] and 0.74 at 24° from [10−1], with a root mean square of 1.02. On their own k-mesh, these sums have 0.13 states per eV and atom at the Fermi level.", "The resistivity times λ is 76.4 × 10⁻¹⁶ Ω m² along b, 121 at 18° from [101] and 199 at 23° from a, with a harmonic mean of 114.", "In this method it has few carriers, whose number rests on a slight overlap of the bands, so these figures are only rough."]}, "run_times": {"this_property": ["r²SCAN single point with band energies, 5 runs (11 atoms, 252 k-points): from 40 s (bands at 124 k-points) to 79 s (bands at 819 k-points) on 16 vCPUs (Intel Xeon), summing to 4.2 min.", "BoltzTraP2, band interpolation and Boltzmann transport, 3 runs (11 atoms, 4 bands): from 3 s (124 irreducible k-points) to 4 s (819 irreducible k-points) on 4 vCPUs (Intel Xeon), summing to 10 s.", "Together these used 69 vCPU-minutes."]}}